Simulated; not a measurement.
{"formula": "In3AsSe2S", "space_group": "Pmn2_1", "property": "surface energy and band edges", "of": {"face": "(0 1 0)", "termination": "In, with Se at 0.13 Å beneath it as cut"}, "method": {"name": "r²SCAN+rVV10 on a slab, with HSE06 for the band edges that are marked so", "program": "dft", "known_error": "In our tests on ten faces, ionisation energies were on average 0.4 eV off in HSE06 and 0.8 in r²SCAN, and up to 1.1 and 1.7 too low (MgO), and seven faces' affinities 0.3 and 0.4 eV off on average, and up to 0.9 and 1.2; the surface energy is untested."}, "notes": ["The band edges are the crystal's own, and leave out the face's states in the gap.", "The cut breaks 8.3 In–Se (2.62 Å) bonds per nm², for the two new faces together.", "The slab is bare and stoichiometric. A learned potential (PET-OMat) chose its cut and starting positions, from which r²SCAN+rVV10 relaxed it, with its middle held. A reconstruction may have been missed."], "caution": "The crystal's structure or ground state is in some doubt; see the notes after the results.", "structure": {"cell": {"a": 4.116, "b": 16.499, "c": 5.856}, "sites": [["In", "2a", 0, 0.0679, 0], ["In", "2a", 0, 0.5658, 0.0231], ["In", "2a", 0, 0.8007, 0.0222], ["As", "2a", 0, 0.9323, 0.7688], ["Se", "2a", 0, 0.4264, 0.8072], ["Se", "2a", 0, 0.6832, 0.7476], ["S", "2a", 0, 0.1975, 0.7792]], "relaxed_in": "r²SCAN+rVV10", "starting_structure": "a calculated one, made by putting other elements into a structure from the Materials Project or the Crystallography Open Database and relaxing it with the learned potential PET-OMat", "slab": {"atoms": 28, "thickness_A": 33.0, "surface_cell": {"a": 4.12, "b": 5.86, "gamma": 90.0}}}, "values": {"surface_energy_J_per_m2": 0.63, "ionisation_energy_eV": 5.97, "electron_affinity_eV": 5.47, "ionisation_energy_hse06_eV": 6.35, "electron_affinity_hse06_eV": 5.34, "gap_at_face_eV": 0.33, "filled_surface_states_above_valence_top_eV": 0.16, "tensile_surface_stress_averaged_over_directions_N_per_m": 0.4, "outer_atoms_move_out_from_slab_middle_A": {"In": -0.26}}, "ground_state": {"method": "r²SCAN+rVV10", "program": "dft", "energy_above_hull_meV_per_atom": 36, "magnetic_order": "none"}, "notes_on_the_results": {"notes": ["Another cut of this face gives 0.67 J/m².", "The remaining notes are on the crystal's structure and ground state.", "In r²SCAN+rVV10, a gap as narrow as this crystal's is often half the real one, or less."]}, "run_times": {"this_property": ["The learned potential PET-OMat, first guess at the structure, which DFT may not use (14 atoms): 17 s on 4 vCPUs (Intel Xeon).", "The learned potential PET-OMat, screening and relaxations of candidate slabs, 3 runs (at most 128 atoms): from 77 s (1 face) to 5.5 min (14 faces) on 16 vCPUs, summing to 8.5 min.", "r²SCAN+rVV10 relaxation in a fixed cell (42 atoms, 8 k-points, cell with vacuum, 6 steps): 6 s on one H100 GPU.", "r²SCAN+rVV10 relaxation in a fixed cell, 7 runs (cell with vacuum): from 10 s (14 atoms, 24 k-points, 6 steps) to 5.2 min (70 atoms, 8 k-points, 9 steps) on 16 vCPUs, summing to 12 min.", "r²SCAN+rVV10 single point (42 atoms, 10 k-points, cell with vacuum): 4 s on one H100 GPU.", "r²SCAN+rVV10 single point, 7 runs (14 atoms): from 28 s (12 k-points, cell with vacuum) to 65 s (90 k-points) on 4 vCPUs (Intel Xeon), summing to 4.7 min.", "r²SCAN+rVV10 single point, 6 runs (cell with vacuum): from 15 s (42 atoms, 3 k-points) to 91 s (70 atoms, 10 k-points) on 16 vCPUs, summing to 4.9 min.", "r²SCAN+rVV10 single point with band energies, 4 runs (cell with vacuum): from 30 s (28 atoms, 35 k-points, bands at 33 k-points) to 6.4 min (70 atoms, 10 k-points, bands at 18 k-points) on 16 vCPUs, summing to 12 min.", "r²SCAN+rVV10 single point with band energies, 2 runs (14 atoms, bands at 1 k-point): 23 s (50 k-points) and 38 s (64 k-points) on 4 vCPUs (Intel Xeon).", "HSE06 single point with band energies (14 atoms, 50 k-points, bands at 1 k-point): 18 s on 32 vCPUs (AMD EPYC).", "HSE06 single point, 3 runs (cell with vacuum): from 18 s (14 atoms, 12 k-points) to 2.7 min (42 atoms, 3 k-points) on 16 vCPUs, summing to 3.8 min.", "Together these used 12 vCPU-hours and 10 s of an H100.", "These runs were for 4 cuts of its faces together."]}}